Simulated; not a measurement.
{"formula": "CdCN3H6Br3", "space_group": "C2/c", "property": "relaxed structure and formation energy", "method": {"name": "r²SCAN+rVV10", "program": "dft", "known_error": "On molecular and organic crystals with hydrogen in our tests, none with a Hubbard U, it put 14 formation energies 0.1 eV per atom below their measured enthalpies, and made volumes 5% too small, on average. Its competing phases and elements may have used any of our builds. Put on one zero, their energies agreed within 0.13 meV per atom in nine of ten, but about one magnetic run in fifty ended in another state."}, "notes": ["The hull is built from a list of measured and predicted phases of these elements, in the same method. Most of those were relaxed by a learned potential and then loosely by DFT, which in a few left the potential's cell as it was.", "The formation energy leaves out zero-point energy, which matters with so much hydrogen, and in our tests those of compounds rich in N–H bonds lay 0.06 to 0.19 eV per atom below their measured enthalpies.", "A label such as N1 counts that element's sites, in the structure's order.", "The formation energy is relative to hcp Cd, graphite, N₂ molecules, H₂ molecules and solid Br₂.", "Our list of phases has no other structure of this formula, so none was compared.", "The gap in r²SCAN+rVV10 is typically 20 to 30% too narrow, by our tests."], "structure": {"cell": {"a": 7.485, "b": 16.023, "c": 7.387, "beta": 109.73}, "sites": [["Cd", "4e", 0, 0.0493, 0.25], ["C", "4e", 0, 0.6855, 0.25], ["N", "4e", 0, 0.7685, 0.25], ["N", "8f", 0.0191, 0.3561, 0.9109], ["H", "8f", 0.0074, 0.1997, 0.8701], ["H", "8f", 0.0243, 0.3254, 0.0321], ["H", "8f", 0.0347, 0.4187, 0.9151], ["Br", "4e", 0, 0.2108, 0.25], ["Br", "8f", 0.2376, 0.0449, 0.6461]], "relaxed_in": "r²SCAN+rVV10", "before_relaxation": {"source": "a calculated one from the Materials Project", "space_group": "C2/c", "cell": {"a": 7.672, "b": 16.253, "c": 7.605, "beta": 108.4}, "sites": [["Cd", "4e", 0, 0.0492, 0.25], ["C", "4e", 0, 0.6928, 0.25], ["N", "4e", 0, 0.775, 0.25], ["N", "8f", 0.0409, 0.3481, 0.9102], ["H", "8f", 0.034, 0.193, 0.8708], ["H", "8f", 0.0406, 0.3186, 0.0285], ["H", "8f", 0.0628, 0.4101, 0.9142], ["Br", "4e", 0, 0.2107, 0.25], ["Br", "8f", 0.237, 0.0408, 0.6357]]}}, "values": {"formation_energy_eV_per_atom": -0.556, "energy_above_hull_meV_per_atom": 20, "cohesive_energy_eV_per_atom": 3.55, "band_gap_eV": 3.8, "gap_is_direct": false, "least_direct_gap_eV": 3.84, "density_g_per_cm3": 3.28, "volume_Å3_per_atom": 14.89, "magnetic_order": "none", "dimensions_of_bonding": 1, "is_polar": false, "nearest_neighbours_Å": {"N–H": 1.01, "C–N": 1.33, "H–Br": 2.49, "Cd–Br": 2.59}, "neighbours": {"Cd": "5 Br (1 at 2.59, 2 at 2.64 and 2 at 2.87 Å) [CdBr₅ trigonal bipyramid]", "C": "3 N at 1.33 Å", "N1 and N2": "2 H at 1.01 Å (119° apart) and 1 C at 1.33 Å", "H1 and H3": "1 N at 1.01 Å, facing 1 Br at 2.78 to 2.83 Å (N–H···Br 142 to 146°)", "H2": "1 N at 1.01 Å, facing 1 Br at 2.49 Å (N–H···Br 161°)", "Br1": "2 H at 2.49 Å (bonded to other atoms) and 1 Cd at 2.59 Å", "Br2": "2 Cd at 2.64 and 2.87 Å (94° apart)"}, "lowest_mixture_of_other_formulas": [{"formula": "NH4Br", "space_group": "P-43m", "share_of_atoms": 0.429, "formation_energy_eV_per_atom": -0.6, "structure_is_from": "the Materials Project"}, {"formula": "Cd(NH3)2Br2", "space_group": "C2/m", "share_of_atoms": 0.262, "formation_energy_eV_per_atom": -0.63, "structure_is_by_analogy": true}, {"formula": "CdBr2", "space_group": "P6_3mc", "share_of_atoms": 0.143, "formation_energy_eV_per_atom": -1.048, "structure_is_from": "the Materials Project"}, {"formula": "N2", "space_group": "P4_2/mnm", "share_of_atoms": 0.095, "formation_energy_eV_per_atom": -0.047, "structure_is_from": "the Materials Project"}, {"formula": "C", "share_of_atoms": 0.071}], "energy_above_that_mixture_meV_per_atom": 20}, "notes_on_the_results": {"notes": ["DFT reaches this structure both by itself and after a learned potential has taken the relaxation's first steps. No distortion of lower symmetry was looked for, except any that an order of spins or orbitals brings, so the crystal may be unstable against one.", "Through its 5 Br, Cd shares edges with 2 Cd. Through its 3 N, C shares no corner.", "The strongest bonds, judged by their lengths, form chains and separate CH₆N₃ groups, and the shortest contact between those is H–Br at 2.49 Å. Between atoms other than H it is N–Br at 3.46 Å.", "No moments survive from a start with parallel spins.", "The band gap is indirect, from a point near k = (0.22, 0.86, 0.39) to Γ. The least direct gap lies at Γ. Here k is in the reciprocal axes of the conventional cell."]}, "run_times": {"relaxation_and_ground_state": ["r²SCAN+rVV10 single point, 2 runs (28 atoms, 3×3×3 k-mesh, spin-polarised): 7 to 9 s each on 16 vCPUs (AMD EPYC).", "r²SCAN+rVV10 relaxation, 4 runs (28 atoms): from 11 s (20 k-points, 6 steps) to 21 s (108 k-points, 2 steps) on 16 vCPUs, summing to 62 s.", "r²SCAN+rVV10 single point with band energies, 3 runs (28 atoms, 3×3×3 k-mesh): from 7 s (bands at 20 k-points) to 10 s (bands at 15 k-points) on 16 vCPUs (AMD EPYC), summing to 27 s.", "Together these used 28 vCPU-minutes."]}}